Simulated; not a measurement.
{"formula": "MgZn2Se3", "space_group": "Cc", "property": "point defect", "of": {"defect": "Zn on Mg's site"}, "method": {"name": "r²SCAN supercell at one k-point, searched from several starting structures in PBEsol, corrected for its size, and set against HSE06's band edges", "program": "VASP 6.6.1, with our DFT code for the band edges and the permittivity, and pydefect 0.10.1 for the correction"}, "notes": ["Charges from +2 to −2 were calculated, in a supercell of 48 atoms whose images lie 10.8 Å apart. There, at one mean-value k-point, away from Γ, VASP relaxed 15 defect structures with PBEsol, and then, with r²SCAN, the best at each charge that the defect held. A relaxation stops, often at its first step in the second functional, once it is predicted to gain under 4 meV more in the first or 8 meV in the second, and that gain is counted. One that runs out of steps may have up to 50 meV left. The size correction (after Kumagai and Oba) uses a static permittivity of 8.4 to 8.5 by axis.", "An electron that might trap itself beside it wasn't sought. Only the nearest neighbours are listed, so longer bonds may be left out. HSE06 often makes so wide a gap too narrow, by a few tenths of an eV or, in the widest, by over 2 eV, so levels may lie further from one edge or both than is given, and one just inside the true gap may be missed. The edges' error also passes into the formation energies of charged states, and of those with a shallow or localised carrier.", "The remaining notes are on the crystal's structure and ground state.", "The gap in r²SCAN is typically 20 to 30% too narrow, by our tests."], "caution": "Some of these results are doubtful; see the notes after them.", "structure": {"cell": {"a": 7.051, "b": 12.238, "c": 7.042, "beta": 109.34}, "sites": [["Mg", "4a", 0, 0.0856, 0], ["Zn", "4a", 0.0007, 0.2527, 0.5005], ["Zn", "4a", 0.0019, 0.4172, 0.0005], ["Se", "4a", 0.37, 0.411, 0.1162], ["Se", "4a", 0.3714, 0.2432, 0.629], ["Se", "4a", 0.3861, 0.0824, 0.1296]], "relaxed_in": "r²SCAN", "starting_structure": "a calculated one from the Alexandria database"}, "values": {"host_band_gap_eV": 2.78, "stable_charges": [0], "transition_levels": [], "formation_energy_with_fermi_level_at_valence_band_top_eV": {"0": -0.03}, "formation_energy_with_fermi_level_in_mid_gap_eV": -0.03, "growth_for_these_energies": {"favours_the_defect": "most", "chemical_potentials_from_elements_at_0_K_eV": {"Zn": 0.0, "Mg": -1.24}, "in_equilibrium_with": ["the phases into which the crystal would decompose, in its place", "solid MgSe from the Materials Project", "solid ZnSe from the Materials Project"]}}, "ground_state": {"method": "r²SCAN", "program": "our DFT code", "energy_above_hull_meV_per_atom": 13, "magnetic_order": "none"}, "notes_on_the_results": {"notes": ["Aligned by the mean electrostatic potential, HSE06's valence-band top lies 0.34 eV below r²SCAN's, and its conduction-band bottom 0.14 eV above r²SCAN's, whose gap is 2.31 eV with the supercell's settings. Unless it is said below, a deep level stays put while those edges move, so its depth changes by that edge's shift.", "The defect is neutral at every Fermi level, with no level in the gap.", "At a charge of 0, it has 4 Se at 2.46 Å, where Mg had 4 Se at 2.56 Å.", "These energies put the crystal 13 meV per atom above its competing phases of other formulas, which is within the functional's error, so it is taken as level with them, which narrows the chemical potentials' range or fixes them.", "With the Fermi level at the valence-band top, the formation energy is 1.05 eV at a charge of +2. By these runs that charge is never stable, and in a larger cell the defect may not keep it.", "When neutral it costs about nothing, so it mixes freely with the host."], "on_the_method": {"known_error": "This sort of defect wasn't checked systematically, but donors' levels deeper than 0.1 eV were 0.4 eV from measured ones on average, and anion vacancies' 0.6 eV; formation energies were 0.5 eV off for Schottky and Frenkel pairs, nearly all in halides, and a like calculation of neutral oxygen vacancies was 0.8 eV off."}}, "run_times": {"this_property": ["Our DFT code, r²SCAN single point (12 atoms, 36 k-points): 13 s on 4 vCPUs (AMD EPYC).", "Our DFT code, HSE06 single point (12 atoms, 36 k-points): 69 s on 16 vCPUs (AMD EPYC).", "Our DFT code, r²SCAN single point with band energies (12 atoms, 4×4×4 k-mesh, bands at 4 k-points): 18 s on 4 vCPUs (AMD EPYC).", "Our DFT code, r²SCAN DFPT Γ-point phonons, permittivity and Born charges with their ground state (12 atoms, 60 k-points, 5×5×5 k-mesh for the density and further k-points of its own for the field's response): 1.8 min on 16 vCPUs (AMD EPYC).", "pydefect, finite-size charge corrections, 13 runs: 2 to 4 s each on 4 vCPUs (AMD EPYC), summing to 39 s.", "Its runs, timed or not, include those on the perfect crystal, and any on an element, but not those behind its hull of competing phases."]}}